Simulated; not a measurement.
{"formula": "CrCoRuGa", "space_group": "F-43m", "property": "magnetic ground state among collinear orders", "method": {"name": "r²SCAN", "program": "dft", "known_error": "On metals of V to Ni other than oxides and halides in our tests, it told rightly whether a magnet has a net moment or is an antiferromagnet in 82 of 96, made strong magnets' net moments 14% too large on average, and gave moments to 13 of 22 that have no magnetic order. Its competing phases and elements may have used any of our builds. Put on one zero, their energies agreed within 0.13 meV per atom in nine of ten, but about one magnetic run in fifty ended in another state."}, "notes": ["The moments are spins alone, and a site's is that within a sphere whose radius is about 0.4 of its atom's shortest bond.", "r²SCAN puts the magnetic metals Cr, Fe and Co too low in energy beside many of their compounds, so one that has been made can seem unstable, most of all where that element is among its competing phases.", "Plain r²SCAN's moments in the antiferromagnetic metals that we tested were about right where the measured ones are large, but 1 to 2 μB too high where those are about 2 μB or less. Plain r²SCAN also gives moments, small or large, to many metals that have no magnetic order."], "caution": "Some of these results are doubtful; see the notes after them.", "values": {"magnetic_order": "antiferromagnetic", "kind_of_order_is_decided_in_this_method": true, "net_moment_μB_per_formula_unit": 0.0, "site_moments_μB": {"Cr": [2.15, -2.15], "Co": [1.14, -1.14], "Ru": [0.15, -0.15]}, "list_of_orders": [{"order": "the ground state's order (spins opposed in 1/4 of the Co–Cr pairs at 2.53 Å, half of the Cr–Cr pairs at 4.13 Å and half of the Co–Co pairs at 4.13 Å)", "energy_meV_per_magnetic_atom": -21}, {"order": "parallel spins (0.9 μB on Co)", "energy_meV_per_magnetic_atom": 0}, {"order": "spins opposed in 1/4 of the Co–Cr pairs at 2.53 Å, half of the Cr–Cr pairs at 4.13 Å and none of the Co–Co pairs at 4.13 Å (0.4 μB on Co)", "energy_meV_per_magnetic_atom": 16.1}]}, "structure": {"cell": {"a": 5.857}, "sites": [["Cr", "4a", 0, 0, 0], ["Co", "4c", 0.25, 0.25, 0.25], ["Ru", "4d", 0.75, 0.75, 0.75], ["Ga", "4b", 0.5, 0.5, 0.5]], "relaxed_in": "r²SCAN", "starting_structure": "a calculated one from the Open Quantum Materials Database"}, "ground_state": {"method": "r²SCAN", "program": "dft", "energy_above_hull_meV_per_atom": 36}, "notes_on_the_results": {"notes": ["By their coarse meshes of k-points, the list's energies can be several meV off.", "Spins are opposed in 1/4 of the Co–Cr pairs at 2.54 Å.", "This is the lowest state found from 15 collinear starts. The list's distances and energies, per Cr or Co atom, are from rougher runs with fewer k-points, on the structure relaxed from parallel spins. With the two compared states relaxed and with the full k-points, this state lies 24 meV per Cr or Co atom below parallel spins. The list leaves out further states, from +21 up.", "In its magnetic order, a distortion shifts atoms by up to 0.02 Å, which is averaged out in the structure that is given."]}}